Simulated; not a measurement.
{"material": "amorphous Sn₆₉Ga₁₄Si₁₁In₆ oxide", "family": "amorphous oxide semiconductors", "design": {"base": "Sn", "second": "In", "second_percent": 6, "third": "Si", "third_percent": 11, "fourth": "Ga", "fourth_percent": 14}, "nominal_atomic_percent": {"Ga": 4.83, "In": 2.07, "O": 65.52, "Si": 3.79, "Sn": 23.79}, "method": "The learned potential PET-MAD-S 1.6 cooled 6 melts of about 99 atoms (starting temperature 3200 to 4000 K) at 71 to 88 K/ps, with its pressure corrected to DFT's, to 45% of their starting temperature, and then to 300 K in a few ps. r²SCAN+rVV10 then relaxed each glass's atoms and volume at 0 K. Springs kept the hot anions from pairing. So fast a quench leaves more disorder than a real glass has, and the composition may really crystallise or unmix. VASP then calculated the cells in r²SCAN+rVV10 at one k-point, without spin. A cell counts as relaxed if no force is over 0.15 eV/Å. A learned potential proposes how the ions follow a strain or a field, and directions in which it slides are pinned. That can leave one cell's modulus a fifth too high. The moduli are Voigt's averages, an upper bound. Neighbours are counted within 1.32 times the cation's usual distance to its three nearest anions, and their means are over the cations. The mean bond length averages each kind of bond's median. The formation energy is from the elements' crystals and molecules, whose runs had their own cutoff and k-meshes, with no correction. The electrons' responses are plain r²SCAN's. ε∞ is from our DFT code, by perturbation theory on a 3×3×3 mesh, with the cells as VASP had relaxed them. The ions' part of κ is VASP's, with Born charges from a finite field at one k-point. The spectrum is VASP's, of independent electrons on a 3×3×3 mesh, with the empty bands raised by HSE06's shift. Tauc's line is fitted where α is 30,000 to 200,000 per cm, and no gap is given where it ends well below the cells' lowest transitions. The index is at 633 nm, from our DFT code's ε∞, with that spectrum's dispersion.", "check_against_measurements": {"summary": "Against measurements on dense films and bulk glasses of oxides and oxynitrides, this method's mean error, and its root-mean-square error in a change, were: density 1% low and 5% (45 cases); Young's modulus 18% low and 21% (29 cases); index 1% high and 3% (34 cases); dielectric constant κ 3% low and 37% (76 cases); Tauc gap 13% low and 23% (31 cases, and 1 with no value). Over amorphous materials of all sorts, they were 1% high and 2% for 50 bond lengths, and 1% high and 13% for 53 coordination numbers. No formation energy or thermal conductivity was compared. Those cases had ε∞ from VASP's finite field at one k-point, so the index and κ with our DFT code's ε∞ haven't been compared with measurements.", "properties": {"density": {"bar": "met", "least_change_taken_as_resolved": "12%"}, "Young's modulus": {"bar": "missed, with an error in a change of 21% (23% among films), against a bar of 11% and 64% for predicting no change", "least_change_taken_as_resolved": "26%"}, "refractive index": {"bar": "missed, with an error in a change of 4.1% among films, against a bar of 3.5% and 19% for predicting no change", "least_change_taken_as_resolved": "7%"}, "dielectric constant κ": {"bar": "missed, with an error in a change of 37% (45% among films), against a bar of 15% and 90% for predicting no change", "least_change_taken_as_resolved": "57%"}, "mean bond length": {"bar": "missed, with an error in a change of 2.7% among films, against a bar of 2% and 22% for predicting no change", "least_change_taken_as_resolved": "4%"}, "mean coordination number": {"bar": "missed, with an error in a change of 13% (15% among films), against a bar of 10% and 69% for predicting no change", "least_change_taken_as_resolved": "17%"}}}, "density_g_per_cm3": {"mean": 5.989, "standard_error": 0.023, "cells": 6}, "youngs_modulus_gpa": {"mean": 123.687, "standard_error": 5.252, "cells": 6}, "refractive_index": {"mean": 2.042, "standard_error": 0.005, "cells": 4}, "static_dielectric_constant": {"mean": 13.219, "standard_error": 0.584, "cells": 4}, "mean_coordination": {"mean": 5.512, "standard_error": 0.045, "cells": 6}, "mean_bond_length_angstrom": {"mean": 2.019, "standard_error": 0.005, "cells": 6}, "formation_energy_ev_per_atom": {"mean": -1.897, "standard_error": 0.007, "cells": 6}, "reuss_lower_bound_on_youngs_modulus_gpa": 118.608, "neighbours": {"Ga": {"O": {"number": 4.821, "median_distance_angstrom": 1.916}}, "In": {"O": {"number": 5.917, "median_distance_angstrom": 2.172}}, "O": {"Ga": {"number": 0.346, "median_distance_angstrom": 1.916}, "In": {"number": 0.182, "median_distance_angstrom": 2.172}, "Si": {"number": 0.249, "median_distance_angstrom": 1.641}, "Sn": {"number": 2.121, "median_distance_angstrom": 2.067}}, "Si": {"O": {"number": 4.217, "median_distance_angstrom": 1.641}}, "Sn": {"O": {"number": 5.824, "median_distance_angstrom": 2.067}}}, "notes_on_the_results": {"remarks": ["HSE06's highest filled and lowest empty levels at Γ, which may be a defect's, lie 2.54, 2.34, 2.43, 2.62 eV apart in the cells. It puts the six levels on each side of the gap 1.14 eV further apart, on average, than r²SCAN does.", "No Tauc gap is given, since the fitted line ends below the cells' lowest transitions.", "The cells' own indices are 2.042, 2.051, 2.047, 2.028, and those cells' mean density is 6.015 g/cm³."]}, "run_times": ["r²SCAN response to a field in our DFT code, 4 runs (96 to 101 atoms): 26 to 32 s each on one H100."]}